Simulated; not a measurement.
{"subject": "a clean grain boundary", "material": "W (bcc)", "boundary": "Σ57 (774)[1-10] symmetric tilt boundary", "method": "Plane-wave PAW DFT in our DFT code, at 0 K, without vibrations or spin–orbit coupling. The cell is a periodic bicrystal of 86 atoms, with two equivalent boundaries about 13 Å apart. r²SCAN relaxed its atoms (to 0.01 eV/Å, from a shaken start in place of the program's test for saddles) and its third vector, with the other two held at r²SCAN's bulk lattice. The boundary's energy is the bicrystal's excess over the perfect crystal, on the same k-points in the plane. The work of separation is the energy to part one boundary into two faces in the same repeat, so it has no plastic work and no larger reconstruction. The faces are as the cut leaves them, and may keep part of the boundary. r²SCAN relaxed the faces on a coarser mesh, and their energy is on the bicrystal's. The values in PBEsol and RPBE are single points on r²SCAN's structures, scaled evenly to each method's own bulk volume. The bicrystal's mesh has 64 k-points, a Gaussian smearing of 0.15 eV is extrapolated to none, and the smooth cutoff's middle is 450 eV in r²SCAN, 450 eV in PBEsol and 450 eV in RPBE. The search for lower electronic states was on for these energies.", "search": "Potentials only proposed the structures. 1,151 trials, many with annealing, varied the grains' slide and the boundary's number of atoms, in repeats of up to 2 coincidence cells. Most ran on the learned potential NEP89, and the learned potential PET-MAD ranked the best. The first two searches, which were independent, ended on the same energy. r²SCAN relaxed 5 candidates, and this is the lowest that ended soundly, or the simplest within 0.003 J/m² plus 0.7% of it. The cut is the weakest that the potential found among 73 flat and wavy ones, with the two weakest compared in r²SCAN.", "lab_check": "This sort missed its lab check, of clean boundaries in metals. The median of three of our higher-energy boundaries stood for a polycrystal. The energies were measured hot, and ours are at 0 K. Works of separation are unchecked.", "our_tests": "These are of samples from all our crystals. Of 62 boundaries searched again, about three times as long and from other seeds, 4 fell by 3 to 5% in energy and no other by over 1%. In 30, grains 1.7 times as thick changed the energy by 1.3% on average (at most 6.5%), and the excess volume by 0.03 Å (10% of its mean). Relaxing 13 again, with no symmetry and the program's own tolerances and test for saddles, left 12 within 0.5%, while one grain of the other transformed. On six, VASP's r²SCAN was within 3% of our DFT code's in the work of separation, and in the energy within 4%, or 0.003 J/m² for a twin of 0.02.", "geometry": {"relation": "The upper grain is the lower one turned by 180° about the boundary's normal.", "disorientation_deg": 44.0, "lower_grain's_directions": {"x": "[1-10]", "y": "[22-7]"}, "r²SCAN_lattice_constants_A": [3.169, 3.169, 3.169], "in_series": ["symmetric tilt about [1-10], at 136.0° (the tilt angle, which is 0° on (001))"]}, "boundary_energy_J_m2": {"r²SCAN": 2.937, "PBEsol": 2.799, "RPBE": 2.61}, "work_of_separation_J_m2": {"r²SCAN": 4.86, "PBEsol": 5.1, "RPBE": 4.22}, "agreement": "The methods agree on the sign of the boundary's energy, and span 11% of r²SCAN's value. The methods agree on the sign of the work of separation, and span 18% of r²SCAN's value.", "r²SCAN_plain_faces": {"about": "r²SCAN relaxed the perfect crystal's slab, 14 Å thick or more and in its smallest repeat, at the flat cut on this plane that the potential found weakest. Where the grains' planes differ, it's the mean of their two slabs. The work to those faces is the work of that cleaving less the boundary's energy.", "work_of_cleaving_the_perfect_crystal_J_m2": 7.82, "work_of_separation_to_those_faces_J_m2": 4.88}, "r²SCAN_form": {"about": "A bond joins atoms within 3.83 Å. An atom is disturbed if its nearest shells, of twelve or more atoms, lie, as a root mean square, over a tenth of the shortest bond from their places in either grain. A hole's radius is the distance from its middle to the nearest nucleus. Counts are for one boundary.", "excess_volume_A3_per_A2": 0.3, "repeat_in_coincidence_cells": 1, "repeat's_area_A2": 53.6, "the_boundary's_plane_is": "no mirror or glide plane", "disturbed_atoms_per_nm2": 31.7, "net_bonds_missing_per_nm2": 13.1, "bonds_cut_in_separation_per_nm2": 54.1, "shortest_distances_A": {"bicrystal": {"W–W": 2.46}, "bulk": {"W–W": 2.74}}, "roomiest_hole's_radius_A": {"bicrystal": 2.16, "bulk": 1.77}}, "r²SCAN_sites": {"about": "The 12 most disturbed of the boundary's unlike sites, and then the bulk's.", "columns": ["element", "height_over_the_boundary_A", "in_each_repeat", "bonds", "shortest_bond_A", "mean_bond_A", "voronoi_volume_A3", "bader_charge_e"], "rows": [["W", 0.41, 1, 11, 2.46, 2.77, 15.1, -0.22], ["W", 0.42, 1, 12, 2.59, 2.87, 16.2, -0.07], ["W", -0.91, 1, 12, 2.66, 2.92, 17.4, -0.05], ["W", 0.45, 1, 14, 2.71, 3.01, 17.4, -0.04], ["W", -0.86, 1, 12, 2.55, 2.86, 15.9, -0.11], ["W", 0.69, 1, 16, 2.67, 3.14, 18.3, 0.08], ["W", 0.95, 1, 14, 2.74, 3.1, 19.4, 0.12], ["W", -1.32, 1, 14, 2.71, 3.06, 18.3, 0.06], ["W", -2.37, 1, 12, 2.66, 2.88, 16.5, -0.15], ["W", 1.69, 1, 12, 2.55, 2.84, 15.5, -0.1], ["W", 1.74, 1, 12, 2.66, 2.87, 16.1, -0.13], ["W", -1.96, 1, 14, 2.46, 2.99, 16.5, 0.02], ["W", "bulk", null, 14, 2.74, 2.93, 15.9, 0.0]]}, "r²SCAN_other_forms": [{"repeat_in_coincidence_cells": 2, "boundary_energy_J_m2": 2.979, "excess_volume_A3_per_A2": 0.32}, {"repeat_in_coincidence_cells": 2, "boundary_energy_J_m2": 3.081, "excess_volume_A3_per_A2": 0.33}], "r²SCAN_structure": {"about": "The relaxed bicrystal, in Cartesian Å. One boundary lies at z = 13.07, and the other at about 0.", "cell": [[4.482, 0.0, 0.0], [-2.241, 11.963, 0.0], [0.0, 0.0, 26.134]], "atoms": ["W 0.00 8.29 0.41", "W 2.24 1.50 0.42", "W 2.24 6.77 0.45", "W 0.00 0.08 0.69", "W 0.00 5.26 0.95", "W 0.00 10.59 1.69", "W 2.24 3.86 1.74", "W 2.24 9.08 2.13", "W 0.00 2.36 2.29", "W 0.00 7.55 2.79", "W 2.24 0.91 2.98", "W 2.24 6.11 3.21", "W 2.24 11.39 3.56", "W 0.00 4.64 3.79", "W 0.00 9.91 4.23", "W 2.24 3.21 4.41", "W 2.24 8.44 4.78", "W 0.00 1.73 5.01", "W 0.00 6.95 5.35", "W 2.24 0.26 5.64", "W 2.24 5.50 5.91", "W 2.24 10.74 6.25", "W 0.00 4.03 6.49", "W 0.00 9.27 6.87", "W 2.24 2.57 7.09", "W 2.24 7.81 7.45", "W 0.00 1.08 7.69", "W 0.00 6.34 8.02", "W 0.00 11.57 8.30", "W 2.24 4.89 8.57", "W 2.24 10.10 8.96", "W 0.00 3.40 9.16", "W 0.00 8.64 9.54", "W 2.24 1.93 9.71", "W 2.24 7.19 10.18", "W 0.00 0.45 10.39", "W 0.00 5.74 10.69", "W 0.00 10.94 10.95", "W 2.24 4.31 11.11", "W 2.24 9.43 11.74", "W 0.00 2.75 11.84", "W 0.00 7.96 12.16", "W 2.24 1.27 12.21", "W 2.24 3.68 13.48", "W 0.00 10.46 13.49", "W 0.00 5.20 13.52", "W 2.24 11.89 13.76", "W 2.24 6.70 14.02", "W 2.24 1.37 14.75", "W 0.00 8.10 14.81", "W 0.00 2.88 15.19", "W 2.24 9.60 15.36", "W 2.24 4.42 15.85", "W 0.00 11.05 16.05", "W 0.00 5.85 16.28", "W 0.00 0.57 16.63", "W 2.24 7.32 16.85", "W 2.24 2.05 17.30", "W 0.00 8.75 17.48", "W 0.00 3.53 17.85", "W 2.24 10.23 18.08", "W 2.24 5.01 18.42", "W 0.00 11.70 18.70", "W 0.00 6.46 18.98", "W 0.00 1.22 19.32", "W 2.24 7.93 19.56", "W 2.24 2.69 19.93", "W 0.00 9.40 20.15", "W 0.00 4.15 20.51", "W 2.24 10.88 20.76", "W 2.24 5.62 21.09", "W 2.24 0.39 21.37", "W 0.00 7.08 21.63", "W 0.00 1.86 22.02", "W 2.24 8.56 22.23", "W 2.24 3.33 22.61", "W 0.00 10.03 22.77", "W 0.00 4.77 23.24", "W 2.24 11.52 23.46", "W 2.24 6.22 23.76", "W 2.24 1.03 24.01", "W 0.00 7.66 24.17", "W 0.00 2.53 24.81", "W 2.24 9.21 24.90", "W 2.24 4.00 25.22", "W 0.00 10.69 25.28"]}, "run_times": ["search for the boundary's low forms, on the learned potential NEP89 (in LAMMPS) and the learned potential PET-MAD, 2 runs: 359 to 366 s each on 16 vCPUs (AMD EPYC, Intel Xeon).", "r²SCAN relaxation of the bulk, in our DFT code (1 atoms): 18 s on 16 vCPUs (AMD EPYC).", "r²SCAN relaxation of one form of the boundary, with single points of it and of the perfect crystal, in our DFT code, 3 runs (86 atoms): 289 to 651 s each on 16 vCPUs (AMD EPYC).", "r²SCAN relaxation of one form of the boundary, with single points of it and of the perfect crystal, in our DFT code, 2 runs (172 to 174 atoms): 533 to 612 s each on 32 vCPUs (AMD EPYC).", "r²SCAN single points of the bicrystal and the perfect crystal, in our DFT code (86 atoms): 1,055 s on 16 vCPUs (AMD EPYC).", "search for the weakest cut, on the learned potential PET-MAD (86 atoms): 43 s on 16 vCPUs (Intel Xeon).", "r²SCAN relaxation and single point of the cleaved cell, in our DFT code, 3 runs (48 to 86 atoms): 817 to 1,470 s each on 16 vCPUs (AMD EPYC, Intel Xeon).", "PBEsol relaxation of the bulk, in our DFT code (1 atoms): 13 s on 16 vCPUs (AMD EPYC).", "PBEsol single points of the bicrystal and the perfect crystal, in our DFT code (86 atoms): 697 s on 16 vCPUs (Intel Xeon 6975P-C).", "PBEsol single point of the cleaved cell, in our DFT code (86 atoms): 814 s on 16 vCPUs (Intel Xeon 6975P-C).", "RPBE relaxation of the bulk, in our DFT code (1 atoms): 14 s on 16 vCPUs (AMD EPYC).", "RPBE single points of the bicrystal and the perfect crystal, in our DFT code (86 atoms): 624 s on 16 vCPUs (AMD EPYC).", "RPBE single point of the cleaved cell, in our DFT code (86 atoms): 766 s on 16 vCPUs (AMD EPYC).", "r²SCAN single points of the bicrystal and the perfect crystal, in our DFT code, 2 runs (172 to 174 atoms): 4,625 to 4,915 s each on 32 vCPUs (AMD EPYC 9755).", "search for the perfect crystal's weakest flat cut, on the learned potential PET-MAD (48 atoms): 19 s on 8 vCPUs (Intel Xeon)."]}